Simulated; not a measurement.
{"formula": "La6AsP5", "space_group": "C2/m", "property": "electric field gradients and quadrupole couplings", "method": {"name": "r²SCAN+rVV10", "program": "dft", "known_error": "In our tests on 74 crystals, 83 quadrupole couplings of various elements lay typically 10% from the measured ones, and within 25% four times in five, though small ones can be far off."}, "notes": ["The gradients are for atoms at rest. Vzz is the tensor's principal value of largest size. A coupling is the size of eQVzz/h, for the isotope's tabulated quadrupole moment Q (Stone, IAEA, INDC(NDS)-0833, 2021). A site's number counts its element's sites in the structure's order."], "caution": "Some of these results are doubtful; see the notes after them.", "structure": {"cell": {"a": 7.436, "b": 12.878, "c": 7.436, "beta": 109.47}, "sites": [["La", "4i", 0.2527, 0, 0.748], ["La", "8j", 0.2478, 0.3317, 0.7484], ["As", "2a", 0, 0, 0], ["P", "2d", 0, 0.5, 0.5], ["P", "4g", 0, 0.3333, 0], ["P", "4h", 0, 0.1662, 0.5]], "relaxed_in": "r²SCAN+rVV10", "starting_structure": "a calculated one from the Alexandria database"}, "values": {"sites": {"La1": {"Vzz_1e21_V_per_m2": -0.25, "asymmetry": 0.07, "isotope": "139La", "quadrupole_coupling_size_MHz": 1.23, "highest_NQR_line_MHz": 0.265}, "La2": {"Vzz_1e21_V_per_m2": -0.23, "asymmetry": 0.02, "isotope": "139La", "quadrupole_coupling_size_MHz": 1.16, "highest_NQR_line_MHz": 0.248}, "As": {"Vzz_1e21_V_per_m2": 0.06, "asymmetry": 0.38, "Vzz_axis": "towards a neighbouring La", "isotope": "75As", "quadrupole_coupling_size_MHz": 0.444, "highest_NQR_line_MHz": 0.227}, "P1": {"Vzz_1e21_V_per_m2": -0.26, "asymmetry": 0.29}, "P2": {"Vzz_1e21_V_per_m2": 0.04, "asymmetry": 0.4}, "P3": {"Vzz_1e21_V_per_m2": 0.14, "asymmetry": 0.07}}}, "ground_state": {"method": "r²SCAN+rVV10", "program": "dft", "energy_above_hull_meV_per_atom": 2, "magnetic_order": "none"}, "notes_on_the_results": {"notes": ["At As, a coarser mesh of k-points changes the gradient by 34%.", "By Löwdin's projections, As's p orbital along the axis of Vzz holds 1.32 electrons, and the two across it 1.32 each on average. These counts move charge from anions to cations, so they compare only between sites with like neighbours, and to about 0.03 electron. In our tests an imbalance of under 0.2 electron followed the gradient poorly.", "At La1, La2, P1, P2 and P3, a coarser mesh of k-points may change the gradient by up to a quarter, or by 0.04 × 10²¹ V/m² where it is small.", "The remaining notes are on the crystal's structure and ground state.", "The ground state's bands, in r²SCAN+rVV10, touch or overlap only slightly, and that functional can close a real gap."]}, "run_times": {"this_property": ["r²SCAN+rVV10 single point with electric field gradients, 2 runs (12 atoms): 13 s (256 k-points) and 21 s (576 k-points) on 16 vCPUs (AMD EPYC).", "r²SCAN+rVV10 single point (12 atoms, 256 k-points): 24 s on 16 vCPUs (AMD EPYC).", "Together these used 15 vCPU-minutes."]}}